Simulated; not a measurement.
{"formula": "Tl", "space_group": "P6_3/mmc", "property": "relaxed structure and ground state", "method": {"name": "r²SCAN0", "program": "dft", "in_general": "The crystal is relaxed with density functional theory in a plane-wave PAW code, using r²SCAN0, a hybrid of r²SCAN with a quarter of exact exchange, with spin. DFT starts from a learned potential's guess (PET-MAD or PET-OMat) where that lies near the starting structure, and from the starting structure too where the guess goes far. A few collinear magnetic orders are tried wherever a moment survives, and the relaxation keeps the starting symmetry unless such an order lowers it. All this is at 0 K, for perfectly ordered crystals, without zero-point energy, spin–orbit coupling, a Hubbard U or long-range dispersion forces. Here r²SCAN relaxes each crystal first and searches its magnetic orders. r²SCAN0 then relaxes it again on a coarser k-mesh, and its energy is corrected to the usual mesh by the change that r²SCAN shows between the two. In HSE06, where we tested it, that leaves an error of about 2 meV per atom in an insulator, and up to 20 in a metal. Where both functionals give a crystal no moments and a gap of over 0.15 eV, and r²SCAN shows that the coarser mesh displaces its structure, that is corrected in the same way."}, "notes": ["r²SCAN0 began from r²SCAN's result, and ran on a coarser k-mesh. Its energy is corrected to the usual mesh by the change that r²SCAN shows between the two, which in a metal leaves it uncertain by 5 to 20 meV per atom."], "structure": {"cell": {"a": 3.536, "c": 5.462}, "sites": [["Tl", "2c", "1/3", "2/3", 0.25]], "relaxed_in": "r²SCAN0", "starting_structure": "a measured one from the Crystallography Open Database", "before_relaxation": {"space_group": "P6_3/mmc", "cell": {"a": 3.456, "c": 5.525}, "sites": [["Tl", "2c", "1/3", "2/3", 0.25]]}}, "values": {"volume_Å3_per_atom": 29.57, "density_g_per_cm3": 11.48, "formation_energy_eV_per_atom": 0.0, "band_gap_eV": 0.0, "magnetic_order": "none"}, "measured": ["Measured at 297 K: a = 3.456 Å and c = 5.525 Å (Wyckoff, Crystal Structures, volume 1, 1963; COD 9008519). The relaxed volume is 3.5% larger."], "notes_on_the_results": {"notes": ["Relaxed Tl: space group P6_3/mmc, 2 atoms in the primitive cell, 29.57 Å³ per atom, 11.48 g/cm³", "Neighbours: Tl has 12 Tl (6 at 3.41 and 6 at 3.54 Å) [anticuboctahedron].", "Formation energy: 0.000 eV per atom, from hcp Tl (space group P6_3/mmc).", "Magnetism: no moments.", "r²SCAN had relaxed the crystal to 30.10 Å³ per atom.", "Band gap (r²SCAN0): none, so it is a metal."]}, "run_times": {"this_calculation": ["r²SCAN single point, 3 runs (2 atoms): from 5 s (196 k-points, spin-polarised) to 9 s (4,332 k-points) on 4 vCPUs (Intel Xeon), summing to 19 s.", "r²SCAN relaxation, 2 runs (2 atoms, 6 steps): 13 s (1,764 k-points) and 18 s (4,332 k-points) on 4 vCPUs.", "r²SCAN0 relaxation (2 atoms, 847 k-points, 4 steps): 1.9 min on 16 vCPUs (AMD EPYC).", "Together these used 35 vCPU-minutes."]}}